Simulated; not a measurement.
{"formula": "La5RuGa2", "space_group": "Pbam", "property": "Mössbauer parameters", "of": {"nucleus": "99Ru"}, "method": {"name": "r²SCAN", "program": "dft", "known_error": "In our tests its isomer shifts missed 11 measured ones by 0.06 mm/s on average, of a range of 1.9."}, "notes": ["The parameters are for atoms at rest. Velocities are for the γ ray of 89.4 keV. The coupling is eQVzz, for the excited level's tabulated quadrupole moment Q of +231 mb (Stone, IAEA, INDC(NDS)-0833, 2021).", "The isomer shift is against Ru metal, from the density at the nucleus by a straight line that is fitted to the measured shifts of 11 sites. Four of those are complex ions, which we calculated in salts of our own choice. We haven't compared this nucleus's calculated couplings with measured ones.", "Where the asymmetry is near 1, the signs and Vzz's axis say little."], "values": {"sites": {"Ru": {"isomer_shift_mm_per_s": 0.3, "quadrupole_coupling_mm_per_s": 0.95, "Vzz_1e21_V_per_m2": 12.2, "asymmetry": 0.93, "Vzz_axis": "towards a neighbouring La"}}}, "structure": {"cell": {"a": 8.089, "b": 12.216, "c": 4.765}, "sites": [["La", "2a", 0, 0, 0], ["La", "4g", 0.1434, 0.2987, 0], ["La", "4h", 0.1864, 0.5754, 0.5], ["Ru", "2c", 0, 0.5, 0], ["Ga", "4h", 0.0706, 0.8331, 0.5]], "relaxed_in": "r²SCAN", "starting_structure": "a calculated one from the Alexandria database"}, "ground_state": {"method": "r²SCAN", "program": "dft", "energy_above_hull_meV_per_atom": 2, "magnetic_order": "none"}, "notes_on_the_results": {"notes": ["By Löwdin's projections, Ru's d orbitals hold 7.50 electrons, and dxy + dx²−y² − (dxz + dyz)/2 − dz² is +0.07, with z along the axis of Vzz. These counts move charge from anions to cations, so they compare only between sites with like neighbours, and to about 0.03 electron. A positive imbalance makes Vzz more positive, but uneven p orbitals, which aren't counted, often outweigh it."]}, "run_times": {"this_property": ["r²SCAN single point with electric field gradients, 2 runs (16 atoms): 16 s (192 k-points) and 28 s (400 k-points) on 16 vCPUs (AMD EPYC).", "r²SCAN single point (16 atoms, 192 k-points): 30 s on 16 vCPUs (AMD EPYC).", "Together these used 20 vCPU-minutes."]}}